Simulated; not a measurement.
{"material": "amorphous SiO₂/largely crystalline HfO₂ with an oxide layer of 75% Sm and 25% Ta", "family": "dipole layers between amorphous silica and largely crystalline hafnia", "design": {"dopant": "Sm", "codopant": "Ta", "share": 25}, "added_cations_1e14_per_cm2": {"Sm": 5.44, "Ta": 1.81}, "method": "Learned potentials made this structure. NEP89 quenched the two films, and PET-MAD relaxed them, and then, with every mass set to 25 u, melted the middle of the stack at 5000 K, held it at 3200 K for 4.5 ps, cooled it to 1400 K in 9 ps and then to 100 K, and relaxed it. r²SCAN in our DFT code at 500 eV (PAW, Γ point, dipole correction) then relaxed it for up to 12 steps, towards 0.12 eV/Å. Atoms tagged 0 stayed where the potentials put them, and those tagged 2 moved as one body. The undoped stacks' and crystalline oxides' values were calculated beforehand in our DFT code, with the same PAW files. A threshold shift is the vacuum step of a blank, which is the same stack with a layer of HfO₂, less this stack's. The learned potential is poor for open 4f shells, so it melted Y in place of Sm, and only the DFT relaxation tells the two apart. There Sm is trivalent, with its 4f electrons held in the core, so their levels are left out of the gap.", "check_against_measurements": "This method missed its check: for six elements, differences between mean shifts were 0.32 V off, where 0.25 was allowed and predicting no change gives 0.44. That supports a large change's direction, and not its size. The other quantities are unchecked. No measured shift was compared for Sm.", "limits": "There is no silicon channel, gate metal or fixed charge, and the layer was put at the interface by hand. The potentials have no explicit long-range electrostatics. PET-MAD's energies favour large dipoles more than r²SCAN's do, so it probably exaggerates differences between layers. The slab's free faces can set its gap. The melt's height is fixed by an assumed volume for each oxide, which the added thickness mostly repeats.", "note": "This is one small glass. Its step scatters from glass to glass by 0.6 to 1.2 V, depending on the layer, so only the mean of many is a prediction. A state's shares are as our DFT code divides it among the atoms, and another division would give other shares.", "caution": "Some of these results are doubtful; see the notes after them.", "zero_of_the_shifts": "The blank only adds HfO₂ to HfO₂, which should shift nothing, yet its vacuum step lies 0.26 ± 0.05 V from that of the stack with no layer, for an unknown cause. So the zero of these shifts is unsure by about that much, and those from the blank were mostly more negative than the measured ones.", "threshold_shift_of_all_cells_V": {"mean": -0.351, "standard_error": 0.07, "cells": 128, "mean_from_the_stack_with_no_layer": -0.087}, "r2SCAN": {"vacuum_step_hafnia_less_silica_eV": -0.421, "slab_gap_eV": 4.105, "highest_filled_state_shares": {"Si": 0.0, "O": 0.96, "Hf": 0.04, "Sm": 0.0, "Ta": 0.0}, "lowest_empty_state_shares": {"Si": 0.0, "O": 0.36, "Hf": 0.1, "Sm": 0.01, "Ta": 0.53}, "threshold_shift_V": -0.826, "largest_force_left_eV_per_angstrom": 0.18, "dopants": {"Sm": {"effective_coordination_number": 5.66, "oxygen_bond_angstrom": 2.35, "share_of_its_oxygens_on_Si": 0.5, "share_of_its_oxygens_on_Hf": 0.46}, "Ta": {"effective_coordination_number": 5.79, "oxygen_bond_angstrom": 2.0, "share_of_its_oxygens_on_Si": 0.25, "share_of_its_oxygens_on_Hf": 0.75}}, "Si_O_Si_bridges": 41, "oxygens_on_one_Si": 14, "O_O_bonds": 0}, "structure_from_the_learned_potentials": {"cell_angstrom": [10.5, 10.5, 30.0], "elements": "Si O O O O O O Si O Si O O Si O Si Si O O O O O O O Si O Si Si Si O Si O O Si O Si O O O Si Si O O O O O O Si Si O O O O O O Si Si O O O O O Si Si O O O O Si O Si O Si Hf O O Hf O O Hf Hf Hf O O Hf O O Hf O O O O O O Hf Hf O O Hf O O O O O O O O Hf O O Hf O O Hf Hf O O Hf O O O O O O Hf O Hf O O O Hf O O O Hf Hf Hf Hf O O O O O Hf Hf O O O Sm O O O O O O Sm O O O Sm O Ta O Sm Sm Ta Sm", "tags": "1110101010101110100110010101011000111110100101100001110011010011010000012111122211122211212122121112111211122212212212112221211112122121212122221111111111111111111111", "positions_angstrom": [[5.508, 3.932, 13.414], [1.129, 0.159, 11.161], [1.36, 3.975, 13.491], [4.388, 4.452, 6.361], [0.993, 8.552, 12.378], [7.135, 4.186, 6.294], [2.366, 1.846, 12.487], [8.097, 5.47, 6.67], [5.861, 3.047, 12.116], [2.338, 1.19, 6.106], [6.391, 1.506, 10.071], [5.652, 2.505, 7.739], [5.786, 7.468, 9.953], [10.101, 5.846, 13.946], [10.421, 4.32, 14.245], [0.326, 8.301, 8.731], [8.191, 1.796, 11.905], [5.387, 7.601, 8.339], [7.51, 8.94, 7.272], [9.263, 3.364, 13.677], [4.651, 5.372, 18.687], [2.685, 3.723, 8.073], [7.8, 0.941, 7.863], [2.524, 2.92, 13.751], [9.202, 10.196, 5.717], [7.028, 2.568, 11.112], [0.176, 9.542, 6.048], [4.662, 4.963, 17.09], [9.549, 5.746, 5.969], [1.954, 1.54, 10.952], [7.541, 1.496, 14.492], [5.148, 8.707, 6.077], [6.307, 1.23, 8.51], [0.181, 9.492, 7.662], [0.831, 9.044, 10.884], [7.114, 6.52, 10.127], [9.923, 8.629, 10.076], [4.562, 6.777, 10.791], [7.352, 5.109, 9.386], [5.132, 10.328, 6.333], [6.53, 3.811, 14.634], [1.743, 5.409, 6.133], [5.978, 4.854, 8.575], [2.971, 6.416, 12.989], [0.517, 6.892, 7.94], [3.249, 1.609, 9.944], [4.409, 6.621, 12.412], [0.481, 6.482, 6.366], [0.49, 7.967, 5.581], [2.345, 2.781, 5.648], [3.814, 0.568, 5.788], [6.184, 8.822, 10.809], [1.73, 8.528, 9.624], [0.286, 4.032, 15.795], [2.765, 4.144, 6.503], [6.256, 7.944, 7.008], [7.664, 3.869, 10.366], [5.154, 7.932, 13.095], [8.501, 5.274, 8.245], [5.491, 10.402, 12.958], [6.557, 0.323, 5.671], [7.849, 10.387, 6.601], [6.247, 9.055, 12.441], [9.809, 0.756, 13.733], [1.267, 0.123, 5.476], [1.084, 2.53, 9.965], [5.297, 0.058, 7.959], [2.272, 2.344, 8.819], [1.971, 1.234, 7.689], [5.749, 4.013, 7.185], [7.004, 6.656, 6.39], [8.71, 1.872, 13.437], [9.938, 2.178, 24.089], [7.057, 2.332, 18.842], [7.211, 3.917, 20.779], [5.978, 5.508, 20.321], [9.575, 2.253, 18.711], [3.54, 3.927, 24.515], [2.097, 7.426, 22.994], [4.688, 5.675, 24.082], [3.11, 3.931, 19.409], [6.674, 7.362, 20.814], [9.814, 7.488, 20.036], [9.936, 5.678, 24.097], [5.938, 5.676, 22.497], [5.98, 0.425, 24.463], [0.48, 2.173, 20.261], [1.715, 2.588, 18.7], [8.788, 7.429, 24.524], [4.45, 8.957, 19.212], [8.791, 0.434, 24.523], [1.899, 0.508, 20.812], [8.789, 3.926, 24.519], [4.686, 9.173, 24.087], [0.511, 9.078, 20.431], [0.687, 9.171, 22.512], [7.356, 5.519, 18.829], [1.043, 5.212, 17.166], [1.907, 5.558, 19.002], [0.731, 3.929, 24.462], [1.701, 7.396, 20.979], [4.647, 3.886, 20.731], [8.12, 3.655, 16.935], [3.215, 9.174, 22.7], [9.701, 9.555, 17.702], [1.748, 9.176, 18.94], [4.754, 10.091, 14.791], [8.467, 2.179, 22.7], [0.731, 0.428, 24.462], [7.353, 7.428, 22.99], [7.318, 9.219, 18.855], [3.539, 7.426, 24.514], [9.938, 9.177, 24.099], [5.749, 2.124, 20.4], [8.466, 9.18, 22.713], [3.212, 5.676, 22.698], [8.469, 0.409, 18.744], [0.694, 2.177, 22.506], [1.814, 3.885, 20.93], [6.079, 8.981, 15.55], [0.686, 5.68, 22.51], [3.218, 2.175, 22.705], [5.98, 3.932, 24.462], [3.272, 0.036, 19.306], [3.54, 0.424, 24.518], [5.991, 9.274, 20.364], [9.915, 0.311, 20.262], [9.794, 4.003, 20.436], [8.277, 7.554, 16.061], [7.354, 0.429, 22.995], [1.42, 6.922, 16.341], [8.465, 5.679, 22.709], [5.979, 7.422, 24.458], [0.477, 5.817, 20.385], [7.351, 3.929, 22.99], [3.54, 2.122, 16.789], [4.686, 2.176, 24.094], [7.212, 0.512, 20.763], [5.94, 2.182, 22.512], [5.1, 1.313, 15.807], [0.73, 7.428, 24.472], [5.941, 9.172, 22.505], [2.102, 3.926, 22.989], [2.103, 0.425, 22.991], [7.589, 8.72, 13.274], [4.178, 2.072, 18.846], [7.788, 0.847, 16.826], [1.247, 7.162, 14.056], [2.917, 0.31, 17.27], [5.521, 5.509, 12.976], [4.703, 0.444, 20.731], [2.87, 9.399, 14.806], [3.074, 4.286, 17.029], [5.125, 6.061, 16.081], [1.382, 9.134, 16.815], [9.887, 5.381, 18.316], [0.189, 9.115, 14.989], [5.335, 3.469, 16.924], [8.484, 7.449, 18.178], [3.988, 3.55, 13.838], [8.437, 3.841, 18.974], [2.353, 1.93, 15.028], [8.514, 9.681, 15.3], [6.651, 6.97, 14.819], [6.946, 2.476, 16.141], [1.263, 10.443, 13.651]]}, "structure_after_r2SCAN": {"cell_angstrom": [10.5, 10.5, 30.0], "elements": "Si O O O O O O Si O Si O O Si O Si Si O O O O O O O Si O Si Si Si O Si O O Si O Si O O O Si Si O O O O O O Si Si O O O O O O Si Si O O O O O Si Si O O O O Si O Si O Si Hf O O Hf O O Hf Hf Hf O O Hf O O Hf O O O O O O Hf Hf O O Hf O O O O O O O O Hf O O Hf O O Hf Hf O O Hf O O O O O O Hf O Hf O O O Hf O O O Hf Hf Hf Hf O O O O O Hf Hf O O O Sm O O O O O O Sm O O O Sm O Ta O Sm Sm Ta Sm", "tags": "1110101010101110100110010101011000111110100101100001110011010011010000012111122211122211212122121112111211122212212212112221211112122121212122221111111111111111111111", "positions_angstrom": [[5.368, 3.888, 13.369], [1.009, 0.158, 11.179], [1.372, 4.142, 13.964], [4.388, 4.452, 6.361], [0.828, 8.495, 12.371], [7.135, 4.186, 6.294], [1.931, 2.045, 12.484], [8.097, 5.47, 6.67], [5.886, 3.008, 12.134], [2.338, 1.19, 6.106], [6.35, 1.497, 10.067], [5.652, 2.505, 7.739], [5.731, 7.421, 9.949], [9.761, 5.599, 14.089], [10.257, 4.131, 14.431], [0.326, 8.301, 8.731], [8.15, 1.7, 11.871], [5.387, 7.601, 8.339], [7.51, 8.94, 7.272], [9.534, 2.986, 13.577], [4.219, 5.103, 18.827], [2.685, 3.723, 8.073], [7.8, 0.941, 7.863], [2.373, 2.901, 13.823], [9.202, 10.196, 5.717], [7.02, 2.537, 11.104], [0.176, 9.542, 6.048], [4.195, 4.775, 17.218], [9.549, 5.746, 5.969], [1.742, 1.592, 10.95], [7.316, 1.747, 14.416], [5.148, 8.707, 6.077], [6.307, 1.23, 8.51], [0.181, 9.492, 7.662], [0.731, 9.039, 10.894], [7.081, 6.5, 10.143], [9.863, 8.612, 10.03], [4.466, 6.677, 10.646], [7.352, 5.099, 9.394], [5.132, 10.328, 6.333], [6.284, 4.011, 14.679], [1.743, 5.409, 6.133], [5.978, 4.854, 8.575], [2.673, 6.209, 12.637], [0.517, 6.892, 7.94], [3.136, 1.644, 10.053], [4.152, 6.509, 12.237], [0.481, 6.482, 6.366], [0.49, 7.967, 5.581], [2.345, 2.781, 5.648], [3.814, 0.568, 5.788], [6.03, 8.743, 10.878], [1.691, 8.551, 9.661], [-0.138, 3.731, 15.988], [2.765, 4.144, 6.503], [6.256, 7.944, 7.008], [7.656, 3.839, 10.355], [4.769, 7.818, 13.031], [8.501, 5.274, 8.245], [5.363, 10.238, 13.111], [6.557, 0.323, 5.671], [7.849, 10.387, 6.601], [6.002, 8.856, 12.526], [9.377, 0.378, 13.816], [1.267, 0.123, 5.476], [0.965, 2.518, 9.844], [5.297, 0.058, 7.959], [2.272, 2.344, 8.819], [1.971, 1.234, 7.689], [5.749, 4.013, 7.185], [7.004, 6.656, 6.39], [8.58, 1.698, 13.431], [9.44, 1.961, 24.28], [6.77, 2.069, 19.077], [6.742, 3.705, 20.976], [5.51, 5.282, 20.493], [9.272, 2.088, 18.817], [3.042, 3.71, 24.707], [1.6, 7.209, 23.185], [4.191, 5.458, 24.273], [2.69, 3.623, 19.594], [6.168, 7.176, 20.892], [9.424, 7.288, 20.178], [9.439, 5.461, 24.289], [5.44, 5.459, 22.688], [5.482, 0.208, 24.654], [0.014, 1.894, 20.5], [1.464, 2.021, 19.121], [8.291, 7.212, 24.716], [4.004, 8.928, 19.29], [8.294, 0.217, 24.715], [1.391, 0.229, 21.064], [8.292, 3.709, 24.71], [4.189, 8.956, 24.279], [0.118, 8.87, 20.628], [0.19, 8.954, 22.704], [6.899, 5.246, 19.018], [0.61, 4.989, 17.308], [1.484, 5.237, 19.139], [0.234, 3.712, 24.653], [1.278, 7.162, 21.129], [4.183, 3.665, 20.917], [7.726, 3.508, 17.108], [2.718, 8.957, 22.891], [9.261, 9.39, 17.645], [1.286, 9.109, 19.088], [4.514, 9.895, 14.89], [7.97, 1.962, 22.891], [0.234, 0.211, 24.653], [6.856, 7.211, 23.182], [6.884, 9.188, 19.012], [3.042, 7.209, 24.706], [9.441, 8.96, 24.29], [5.372, 1.907, 20.589], [7.969, 8.963, 22.904], [2.714, 5.459, 22.89], [8.151, 0.244, 18.688], [0.197, 1.96, 22.698], [1.345, 3.674, 21.098], [5.769, 8.752, 15.654], [0.188, 5.464, 22.702], [2.721, 1.958, 22.897], [5.483, 3.716, 24.654], [2.78, 0.018, 19.457], [3.043, 0.207, 24.71], [5.504, 9.13, 20.514], [9.433, 0.058, 20.331], [9.328, 3.778, 20.635], [7.932, 7.21, 16.201], [6.857, 0.212, 23.187], [1.119, 6.602, 16.403], [7.968, 5.462, 22.9], [5.482, 7.205, 24.649], [0.062, 5.576, 20.543], [6.854, 3.712, 23.182], [3.346, 1.912, 16.851], [4.189, 1.959, 24.286], [6.672, 0.308, 21.061], [5.443, 1.965, 22.703], [4.9, 1.163, 15.834], [0.233, 7.211, 24.663], [5.443, 8.955, 22.696], [1.604, 3.709, 23.181], [1.606, 0.208, 23.183], [7.277, 8.349, 13.362], [3.934, 1.928, 18.891], [7.456, 0.792, 16.783], [1.044, 6.896, 14.016], [2.659, 0.142, 17.32], [5.247, 5.417, 12.84], [4.168, 0.326, 20.907], [2.647, 9.179, 14.862], [2.65, 3.971, 17.194], [4.524, 5.939, 16.22], [1.191, 8.838, 16.898], [9.489, 5.174, 18.497], [-0.018, 8.854, 15.018], [5.003, 3.369, 16.907], [7.948, 7.233, 18.401], [3.895, 3.346, 13.749], [8.022, 3.605, 19.172], [2.218, 1.793, 15.005], [8.246, 9.361, 15.404], [6.295, 6.598, 14.901], [6.648, 2.417, 16.112], [1.027, 10.365, 13.743]]}, "notes_on_the_results": {"known_limit": "Where our DFT code holds a lanthanide's 4f shell in the core, it uses pslibrary's PAW files with an added f projector. That projector was set by agreement with VASP, so a repeat in VASP isn't wholly independent. "}, "run_times": ["melt and quench of 2 cells with the learned potential PET-MAD, 64 runs (166 atoms): 3,091 to 5,809 s each on 4 vCPUs (AMD EPYC, Intel Xeon).", "r²SCAN relaxation in our DFT code, 128 runs (166 atoms): 147 to 1,119 s each on 16 vCPUs (AMD EPYC, Intel Xeon).", "HSE06 single point in our DFT code, 4 runs (166 atoms): 480 to 665 s each on 16 vCPUs (AMD EPYC)."]}